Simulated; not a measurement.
{"formula": "Na2Cr2SnS6", "space_group": "C2/m", "property": "effective masses", "method": {"name": "r²SCAN without spin–orbit coupling or phonons, as the bare bands' conductivity masses, averaged over each edge's carriers at 300 K", "program": "The DFT code and BoltzTraP2 26.3.1", "known_error": "We have no test on magnets, whose masses depend strongly on the functional."}, "notes": ["A carrier's mass is the harmonic mean over directions.", "The distance to the next band is the least at one k-point, among the states within 0.1 eV of the edge.", "Spin–orbit coupling on its heavy atoms can change the masses markedly.", "The moments are held in their order, which a real crystal may have lost at 300 K. Another order, even of nearly the same energy, can halve or double a heavy mass.", "The remaining notes are on the crystal's structure and ground state.", "r²SCAN can choose the wrong magnetic order, or give one to a crystal that really has none."], "caution": "The crystal's structure or ground state is in some doubt; see the notes after the results.", "values": {"electron_mass_mₑ": 1.9, "electron_masses_by_direction_mₑ": {"at 3° from a": 1.1, "along b": 1.7, "at 3° from the normal to the ab plane": 9.1}, "electron_density_of_states_mass_mₑ": 3.3, "effective_density_of_conduction_states_at_300_K_per_cm3": 1.5e+20, "distance_to_the_next_conduction_band_of_its_spin_eV": 0.0, "hole_mass_mₑ": 2.7, "hole_masses_by_direction_mₑ": {"along b": 1.8, "along a": 2.0, "normal to the ab plane": 20}, "hole_density_of_states_mass_mₑ": 5.1, "effective_density_of_valence_states_at_300_K_per_cm3": 2.9e+20, "distance_to_the_next_valence_band_of_its_spin_eV": 0.0}, "structure": {"cell": {"a": 6.196, "b": 10.813, "c": 6.983, "beta": 106.71}, "sites": [["Na", "4g", 0, 0.1638, 0], ["Cr", "4h", 0, 0.3328, 0.5], ["Sn", "2c", 0, 0, 0.5], ["S", "4i", 0.2791, 0, 0.296], ["S", "8j", 0.2386, 0.1753, 0.7014]], "relaxed_in": "r²SCAN", "starting_structure": "a calculated one from the Alexandria database"}, "ground_state": {"method": "r²SCAN", "program": "dft", "energy_above_hull_meV_per_atom": 0, "magnetic_order": "antiferromagnetic"}, "notes_on_the_results": {"notes": ["The magnetic cell is twice as large as the crystal's primitive cell. That folds the bands, so the next band can be the same one, brought from another wavevector.", "The remaining notes are on the crystal's structure and ground state.", "Without a U, the gap in r²SCAN of a compound with moments on an open d shell can be several times too narrow."]}, "run_times": {"this_property": ["r²SCAN single point with band energies, 7 runs (22 atoms, 90 k-points, spin-polarised): from 14 s (bands at 2 k-points) to 71 s (bands at 320 k-points) on 16 vCPUs (AMD EPYC), summing to 5.5 min.", "BoltzTraP2, band interpolation and Boltzmann transport (22 atoms, 24 bands, 803 irreducible k-points): 35 s on 4 vCPUs (AMD EPYC).", "Together these used 90 vCPU-minutes."]}}